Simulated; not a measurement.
{"conductor": "Mo (bcc)", "space_group": "Im-3m (229)", "shape": "a free-standing (111) film", "atoms_in_the_bare_cut's_repeat": "Mo13", "cover_on_the_upper_face": "H", "nominal_thickness_nm_at_r²SCAN's_lattice": 1.18, "series": ["The (111) films of Mo (bcc), with H on the upper face", "Covers on the 1.18 nm (111) film of Mo (bcc)"], "about": "The ballistic conductance counts the channels that are open along the current, with the atoms at rest. It's the most that this perfect periodic structure could pass, with ideal contacts, and isn't a resistivity: a real line conducts far less once it's longer than a mean free path, and roughness can scatter its surface's states most.", "method": "Plane-wave PAW DFT in VASP, in r²SCAN, PBEsol and RPBE, at 450 eV, with the datasets H and Mo_pv, about 13 Å of vacuum and no dipole correction. The structure is r²SCAN's, and in PBEsol and RPBE it's scaled evenly to that method's own bulk volume, without being relaxed again. The self-consistent run, which gives the work function, has a Gaussian smearing of 0.06 eV, and k-points that span 60 Å or more. In its fixed potential we took the bands and their slopes at 133 k-points in r²SCAN. Our own script then continued each level linearly across its cell of that mesh, found the chemical potential at 300 K, and averaged the number of open channels over the electrons' energies. The bulk's values are calculated likewise, along the same direction. The nominal thickness is that of a layer that holds the conductor's atoms at the bulk's mean volume for an atom. The adsorption energy is over the bare film and half of a molecule of H2, at 0 K and with no zero-point energy, so a negative one binds. 1 fΩ m² is 10⁻¹⁵ Ω m², and one quantum is 77.5 µS.", "structure_found_by": "It's a flat cut through the crystal. It keeps r²SCAN's bulk lattice along its plane, in the shortest repeat. PBEsol relaxed all its atoms, both as cut and from a shaken start with no symmetry. The shaken one ended no lower, to within 6 meV, so r²SCAN then relaxed the other. Longer repeats and other packings weren't searched, so it needn't be the lowest form, and a real film might reconstruct or break up. One H atom in each repeat was then set on the upper face at 6 places in turn, and the whole film was shaken and relaxed in PBEsol. Those ended up to 0.02 eV apart, and r²SCAN relaxed the lowest, in any symmetry that it nearly had and that cost it no energy. Other coverages, other orders and starts beneath the face weren't tried. The cover has one atom in each repeat of the bare film, or 5.8 per nm². It's perfectly ordered, so it changes the bands but scatters nothing. Its atoms lie 4.5 Å apart, in rows that are 3.9 Å apart and run at 60° to [10-1] and 30° to [1-21]. r²SCAN's relaxation has 0.1 eV of smearing, and k-points that span 40 Å or more. With those it also tried a start with parallel moments and one with mixed signs. No moment of 0.1 μB stayed that lowers the cell by 3 meV, so the final runs start with no spin.", "tests": "Our sums gave free electrons' exact conductance within 1% in one, two and three dimensions, but they can miscount at a node or a small gap, usually upwards, unless the mesh there is very fine. Several metals' bulk conductances are within about 1% of those that a second code, our DFT code, gave by another method, and CoSi's and CuAl2's within 3%. A finer mesh moved most tested bulks' by at most about 1%. In seven films, of Cu, Ru, Mo, NiAl, MoP, CoSi and NbAs, a cutoff of 600 eV, 5 Å more vacuum, denser k-points or a finer mesh for the bands moved r²SCAN's conductance by at most 1.1%, its excess energy by 0.4% and its work function by 0.03 eV (0.7%). ", "lab_check": "The conductance hasn't been checked against measurements. The work functions missed our check, on 24 clean faces of ten elements, in films of 1.5 nm or more, against Derry, Kern and Worth's recommended values (as arXiv:1902.07811 quotes them). On average r²SCAN's were 0.28 eV (5.9%) off, PBEsol's 0.20 eV (4.2%) and RPBE's 0.41 eV (8.7%), mostly too low, where our mark was 5%. Their changes between faces were 38 to 43% off, against a mark of 35%, though about 89% had the right sign.", "results": {"r²SCAN": {"ballistic_conductance_along": {"[10-1]": {"in_quanta_of_2e2_over_h_per_nm_of_width": 6.63, "per_area_of_the_cross_section_per_fOhm_m2": 0.434, "the_bulk's_per_fOhm_m2": 1.15, "over_the_bulk's": 0.377, "over_the_bare_film's": 0.914, "quanta_with_the_chemical_potential_shifted_by_eV": {"-0.2": 6.9, "-0.1": 6.48, "+0.1": 6.52, "+0.2": 5.74}, "conductivity_over_the_bulk's_if_all_states_had_one_lifetime": 0.115}, "[1-21]": {"in_quanta_of_2e2_over_h_per_nm_of_width": 7.26, "per_area_of_the_cross_section_per_fOhm_m2": 0.476, "the_bulk's_per_fOhm_m2": 1.19, "over_the_bulk's": 0.399, "over_the_bare_film's": 1.01, "quanta_with_the_chemical_potential_shifted_by_eV": {"-0.2": 6.78, "-0.1": 6.5, "+0.1": 7.49, "+0.2": 6.08}, "conductivity_over_the_bulk's_if_all_states_had_one_lifetime": 0.134}}, "density_of_states_at_the_chemical_potential_per_eV_and_atom_of_the_conductor": 0.673, "the_bulk's_density_of_states": 0.543, "mean_of_the_two_faces'_work_functions_eV": 4.03, "adsorption_energy_eV_per_atom": -0.68}, "PBEsol": {"lengths_scaled_by": 0.992, "ballistic_conductance_along": {"[10-1]": {"in_quanta_of_2e2_over_h_per_nm_of_width": 7.29, "per_area_of_the_cross_section_per_fOhm_m2": 0.481, "the_bulk's_per_fOhm_m2": 1.23, "over_the_bulk's": 0.389, "over_the_bare_film's": 0.945, "quanta_with_the_chemical_potential_shifted_by_eV": {"-0.2": 7.31, "-0.1": 7.23, "+0.1": 7.19, "+0.2": 6.5}, "conductivity_over_the_bulk's_if_all_states_had_one_lifetime": 0.123}, "[1-21]": {"in_quanta_of_2e2_over_h_per_nm_of_width": 7.7, "per_area_of_the_cross_section_per_fOhm_m2": 0.508, "the_bulk's_per_fOhm_m2": 1.28, "over_the_bulk's": 0.398, "over_the_bare_film's": 1.0, "quanta_with_the_chemical_potential_shifted_by_eV": {"-0.2": 7.24, "-0.1": 7.05, "+0.1": 8.35, "+0.2": 6.85}, "conductivity_over_the_bulk's_if_all_states_had_one_lifetime": 0.134}}, "density_of_states_at_the_chemical_potential_per_eV_and_atom_of_the_conductor": 0.689, "the_bulk's_density_of_states": 0.584, "mean_of_the_two_faces'_work_functions_eV": 4.1, "adsorption_energy_eV_per_atom": -0.69}, "RPBE": {"lengths_scaled_by": 1.0062, "ballistic_conductance_along": {"[10-1]": {"in_quanta_of_2e2_over_h_per_nm_of_width": 6.67, "per_area_of_the_cross_section_per_fOhm_m2": 0.434, "the_bulk's_per_fOhm_m2": 1.17, "over_the_bulk's": 0.371, "over_the_bare_film's": 0.859, "quanta_with_the_chemical_potential_shifted_by_eV": {"-0.2": 7.05, "-0.1": 6.57, "+0.1": 6.26, "+0.2": 5.45}, "conductivity_over_the_bulk's_if_all_states_had_one_lifetime": 0.107}, "[1-21]": {"in_quanta_of_2e2_over_h_per_nm_of_width": 7.28, "per_area_of_the_cross_section_per_fOhm_m2": 0.474, "the_bulk's_per_fOhm_m2": 1.21, "over_the_bulk's": 0.392, "over_the_bare_film's": 0.948, "quanta_with_the_chemical_potential_shifted_by_eV": {"-0.2": 6.93, "-0.1": 6.6, "+0.1": 7.23, "+0.2": 5.69}, "conductivity_over_the_bulk's_if_all_states_had_one_lifetime": 0.126}}, "density_of_states_at_the_chemical_potential_per_eV_and_atom_of_the_conductor": 0.751, "the_bulk's_density_of_states": 0.602, "mean_of_the_two_faces'_work_functions_eV": 3.88, "adsorption_energy_eV_per_atom": -0.48}}, "agreement_on_the_conductance_per_area": {"[10-1]": {"range_across_methods_as_percent_of_their_mean": 10, "it_is": "below the bulk's in every method"}, "[1-21]": {"range_across_methods_as_percent_of_their_mean": 7, "it_is": "below the bulk's in every method"}}, "inside_the_film": {"about": "In r²SCAN. The shares of the conductance along [10-1] weigh each state by its projections on the atoms' spheres, which favour d orbitals.", "layers": 13, "spacings_of_the_top_layers_in_the_bulk_and_here_A": [[0.91, 0.74], [0.911, 0.856], [0.911, 0.887]], "the_cover": {"atoms_per_nm2": 5.8, "height_over_the_conductor's_highest_atom_A": 0.96, "bonds_within_1.25_times_its_shortest_A": {"Mo": [1.88, 1.94]}, "percent_of_the_conductance": 0.2}, "percent_of_the_conductance_by_layer_from_the_top": [["Mo", 11.0], ["Mo", 5.7], ["Mo", 8.6], ["Mo", 5.7], ["Mo", 7.6], ["Mo", 6.4], ["Mo", 7.1], ["Mo", 7.4], ["Mo", 6.1], ["Mo", 6.8], ["Mo", 10.0], ["Mo", 5.2], ["Mo", 12.3]]}, "structure_in_r²SCAN": {"repeat_A": [[4.4605, 0.0, 0.0], [2.2303, 3.8629, 0.0]], "currents'_directions": {"[10-1]": [1.0, 0.0, 0.0], "[1-21]": [0.0, -1.0, 0.0]}, "atoms_A": [["Mo", 0.063, 0.054, 7.731], ["Mo", 4.524, 2.635, 8.457], ["Mo", 2.294, 1.344, 9.168], ["Mo", 0.063, 0.062, 10.192], ["Mo", 4.524, 2.636, 11.069], ["Mo", 2.294, 1.353, 12.027], ["Mo", 0.063, 0.06, 12.932], ["Mo", 4.524, 2.644, 13.865], ["Mo", 2.294, 1.343, 14.745], ["Mo", 0.063, 0.075, 15.722], ["Mo", 4.524, 2.648, 16.609], ["Mo", 2.294, 1.362, 17.465], ["Mo", 0.063, -0.025, 18.205], ["H", 2.294, 2.152, 19.167]]}, "run_times": ["r²SCAN relaxation of a bulk crystal, in VASP, 2 runs (1 atoms): 13 to 24 s each on 16 vCPUs (AMD EPYC).", "r²SCAN bands of a bulk crystal, in VASP (1 atoms): 185 s on 16 vCPUs (AMD EPYC).", "PBEsol relaxation of a bulk crystal, in VASP, 2 runs (1 atoms): 6 to 12 s each on 16 vCPUs (AMD EPYC).", "PBEsol bands of a bulk crystal, in VASP (1 atoms): 104 s on 16 vCPUs (AMD EPYC).", "RPBE relaxation of a bulk crystal, in VASP, 2 runs (1 atoms): 9 to 10 s each on 16 vCPUs (AMD EPYC).", "RPBE bands of a bulk crystal, in VASP (1 atoms): 79 s on 16 vCPUs (AMD EPYC).", "PBEsol relaxation of a film, in VASP, 9 runs (13 to 14 atoms): 122 to 2,685 s each on 16 vCPUs (AMD EPYC, Intel Xeon).", "r²SCAN relaxation of a film, in VASP, 2 runs (13 to 14 atoms): 851 to 1,867 s each on 16 vCPUs (AMD EPYC).", "r²SCAN single point of a film, in VASP, 5 runs (13 to 14 atoms): 253 to 1,776 s each on 16 vCPUs (AMD EPYC).", "r²SCAN bands of a film, in VASP, 2 runs (13 to 14 atoms): 1,130 to 4,745 s each on 16 vCPUs (AMD EPYC).", "r²SCAN single point of a bulk crystal, in VASP (1 atoms): 40 s on 16 vCPUs (AMD EPYC).", "PBEsol bands of a film, in VASP, 2 runs (13 to 14 atoms): 521 to 1,030 s each on 16 vCPUs (AMD EPYC).", "PBEsol single point of a bulk crystal, in VASP (1 atoms): 35 s on 16 vCPUs (AMD EPYC).", "RPBE bands of a film, in VASP, 2 runs (13 to 14 atoms): 636 to 1,117 s each on 16 vCPUs (AMD EPYC, Intel Xeon).", "RPBE single point of a bulk crystal, in VASP (1 atoms): 20 s on 16 vCPUs (AMD EPYC).", "PBEsol relaxation of a film, in VASP, which ended unfinished (14 atoms): 5,226 s on 16 vCPUs (Intel Xeon).", "r²SCAN relaxation of a molecule, in VASP, 2 runs (2 atoms): 26 to 31 s each on 16 vCPUs (AMD EPYC).", "r²SCAN single point of a molecule, in VASP (2 atoms): 12 s on 16 vCPUs (AMD EPYC).", "PBEsol single point of a film, in VASP (13 atoms): 216 s on 16 vCPUs (AMD EPYC).", "PBEsol relaxation of a molecule, in VASP, 2 runs (2 atoms): 6 to 11 s each on 16 vCPUs (AMD EPYC, Intel Xeon).", "PBEsol single point of a molecule, in VASP (2 atoms): 7 s on 16 vCPUs (AMD EPYC).", "RPBE single point of a film, in VASP (13 atoms): 142 s on 16 vCPUs (AMD EPYC).", "RPBE relaxation of a molecule, in VASP, 2 runs (2 atoms): 6 to 25 s each on 16 vCPUs (AMD EPYC).", "RPBE single point of a molecule, in VASP (2 atoms): 8 s on 16 vCPUs (AMD EPYC)."]}